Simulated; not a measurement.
{"formula": "Ag5S2F2", "space_group": "C2/m", "property": "Bader charges", "method": {"name": "r²SCAN, with Bader's analysis of the density", "program": "our DFT code", "known_error": "In our tests on over 100 crystals, our DFT code's and VASP's mean charges of an element differed by 0.01 e in the median, and by about 0.3 e at most, in perchlorates, where our DFT code's match a calculation with all the electrons."}, "notes": ["Sites are numbered by element in the order of the structure's list, and are given only where an element's atoms differ by 0.05 e or more.", "A Bader charge is not an oxidation state: in a salt it's usually smaller, and in an alloy it also counts how the atoms share the space.", "Our own script averages the atoms' charges, and gives any maximum of the density on a bond between two like atoms of a non-metal or metalloid to those atoms.", "Electrons between the atoms, as in an electride, count as an atom's unless the density has a maximum there."], "structure": {"cell": {"a": 9.633, "b": 5.13, "c": 7.315, "beta": 115.98}, "sites": [["Ag", "2a", 0, 0, 0], ["Ag", "4i", 0.1192, 0, 0.4282], ["Ag", "4i", 0.3517, 0, 0.2108], ["S", "4i", 0.1554, 0, 0.8167], ["F", "4i", 0.3752, 0, 0.5623]], "relaxed_in": "r²SCAN", "starting_structure": "a calculated one from the Alexandria database"}, "values": {"mean_charges_e": {"Ag": 0.55, "S": -0.61, "F": -0.76}, "charges_of_unlike_sites_e": {"Ag1": 0.34, "Ag2": 0.6, "Ag3": 0.59}, "mean_basin_volumes_Å3": {"Ag": 19.1, "S": 20.8, "F": 12.8}}, "ground_state": {"method": "r²SCAN", "program": "our DFT code", "energy_above_hull_meV_per_atom": 13, "magnetic_order": "none"}, "run_times": {"this_property": ["Our DFT code, r²SCAN single point with Bader charges (9 atoms, 540 k-points): 11 s on 16 vCPUs (AMD EPYC)."]}}